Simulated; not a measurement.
{"material": "amorphous SiO₂/largely crystalline HfO₂ with an oxide layer of 50% Nb and 50% Ti", "family": "dipole layers between amorphous silica and largely crystalline hafnia", "design": {"dopant": "Nb", "codopant": "Ti", "share": 50}, "added_cations_1e14_per_cm2": {"Nb": 3.63, "Ti": 3.63}, "method": "Learned potentials made this structure. NEP89 quenched the two films, and PET-MAD relaxed them, and then, with every mass set to 25 u, melted the middle of the stack at 5000 K, held it at 3200 K for 4.5 ps, cooled it to 1400 K in 9 ps and then to 100 K, and relaxed it. r²SCAN at 500 eV (PAW, Γ point, dipole correction) then relaxed it for up to 12 steps, towards 0.12 eV/Å. Atoms tagged 0 stayed where the potentials put them, and those tagged 2 moved as one body. The undoped stacks' and crystalline oxides' values were calculated beforehand in the DFT code, with the same PAW files. A threshold shift is the vacuum step of a blank, which is the same stack with a layer of HfO₂, less this stack's.", "check_against_measurements": "This method missed its check: for six elements, differences between mean shifts were 0.32 V off, where 0.25 was allowed and predicting no change gives 0.44. That supports a large change's direction, and not its size. The other quantities are unchecked. No measured shift was compared for Nb. Measured with Ti alone, in other stacks: about +0.25 V for 1 nm of its oxide (Maeng et al., Applied Physics Letters 96, 082905, 2010).", "limits": "There is no silicon channel, gate metal or fixed charge, and the layer was put at the interface by hand. The potentials have no explicit long-range electrostatics. PET-MAD's energies favour large dipoles more than r²SCAN's do, so it probably exaggerates differences between layers. The slab's free faces can set its gap. The melt's height is fixed by an assumed volume for each oxide, which the added thickness mostly repeats.", "note": "This is one small glass. Its step scatters from glass to glass by 0.6 to 1.2 V, depending on the layer, so only the mean of many is a prediction. A state's shares are as the DFT code divides it among the atoms, and another division would give other shares.", "zero_of_the_shifts": "The blank only adds HfO₂ to HfO₂, which should shift nothing, yet its vacuum step lies 0.26 ± 0.05 V from that of the stack with no layer, for an unknown cause. So the zero of these shifts is unsure by about that much, and those from the blank were mostly more negative than the measured ones. This layer's mean shift is negative from the blank and positive from the stack with no layer, so the calculation doesn't show which way it moves a threshold.", "threshold_shift_of_all_cells_V": {"mean": -0.101, "standard_error": 0.06, "cells": 127, "mean_from_the_stack_with_no_layer": 0.162}, "r2SCAN": {"vacuum_step_hafnia_less_silica_eV": -2.169, "slab_gap_eV": 3.693, "highest_filled_state_shares": {"Si": 0.01, "O": 0.94, "Hf": 0.01, "Nb": 0.0, "Ti": 0.03}, "lowest_empty_state_shares": {"Si": 0.0, "O": 0.29, "Hf": 0.05, "Nb": 0.45, "Ti": 0.21}, "threshold_shift_V": 0.643, "largest_force_left_eV_per_angstrom": 0.076, "dopants": {"Nb": {"effective_coordination_number": 4.65, "oxygen_bond_angstrom": 1.925, "share_of_its_oxygens_on_Si": 0.18, "share_of_its_oxygens_on_Hf": 0.53}, "Ti": {"effective_coordination_number": 3.87, "oxygen_bond_angstrom": 1.834, "share_of_its_oxygens_on_Si": 0.4, "share_of_its_oxygens_on_Hf": 0.4}}, "Si_O_Si_bridges": 42, "oxygens_on_one_Si": 12, "O_O_bonds": 0}, "structure_from_the_learned_potentials": {"cell_angstrom": [10.5, 10.5, 30.0], "elements": "Si Si O O Si O Si O Si Si O O O O O O Si O O Si O O Si O O O O O Si O O O O Si O O Si Si O O Si O Si Si O O Si Si O O O O O O Si O O O O O O O Si O O Si O Si Si O O Si O O O Hf Hf O Hf Hf O Hf Hf O O O O O O Hf O O O O O O O O O Hf Hf O O O Hf Hf O O O Hf O O O O Hf O Hf O O Hf Hf O Hf Hf Hf Hf O O O O O Hf O Hf O O O O O Hf O O O Hf O O Nb O Ti O O O O Ti O O Nb O O O O O O Nb Ti Nb Ti O O O", "tags": "10101111000111100010000110110000000110011110001110101001110001100001000111221222111212212211122122212112111212222121112212112121112222112121112211111111111111111111111111", "positions_angstrom": [[10.248, 4.727, 11.698], [3.743, 7.962, 6.473], [8.853, 8.78, 12.914], [6.683, 7.696, 8.368], [8.326, 7.43, 12.186], [0.566, 1.691, 11.214], [4.136, 9.728, 11.931], [2.701, 5.598, 9.486], [7.82, 4.75, 7.526], [2.595, 2.684, 7.803], [5.491, 1.182, 6.64], [1.424, 3.899, 15.223], [3.734, 4.9, 15.842], [4.035, 0.225, 13.18], [4.455, 8.179, 12.382], [7.615, 5.301, 9.045], [2.109, 6.927, 8.783], [10.08, 1.79, 8.639], [5.856, 6.74, 10.693], [6.416, 6.373, 9.253], [4.412, 10.348, 8.602], [3.906, 3.559, 8.122], [4.159, 0.345, 7.065], [3.582, 0.032, 18.521], [2.752, 9.887, 11.096], [9.396, 4.462, 7.363], [3.154, 3.912, 13.328], [5.386, 10.182, 10.986], [6.806, 7.455, 6.757], [1.114, 6.364, 7.651], [6.284, 1.548, 9.136], [2.072, 2.208, 9.239], [2.573, 7.153, 5.621], [4.028, 4.717, 9.243], [5.128, 5.672, 8.59], [0.023, 4.009, 10.216], [8.738, 8.973, 9.647], [6.64, 1.864, 7.571], [7.368, 5.939, 6.501], [2.269, 6.322, 14.328], [10.21, 1.952, 12.572], [1.364, 7.794, 9.89], [8.383, 10.259, 13.401], [9.496, 8.738, 6.829], [3.752, 9.564, 6.173], [1.523, 3.654, 7.129], [4.501, 4.046, 12.387], [0.54, 2.465, 9.792], [4.353, 4.08, 10.74], [0.493, 5.216, 5.434], [6.929, 7.178, 12.936], [6.892, 3.44, 7.294], [9.303, 6.088, 12.21], [9.544, 8.254, 8.39], [1.056, 6.641, 6.059], [8.262, 7.745, 10.605], [7.388, 9.858, 9.362], [9.673, 3.492, 12.587], [3.296, 7.754, 8.038], [2.926, 1.389, 6.912], [8.011, 1.134, 7.173], [6.819, 0.023, 13.509], [2.675, 4.776, 14.63], [10.473, 7.84, 5.876], [5.292, 7.533, 6.141], [9.605, 1.288, 7.145], [10.063, 10.273, 6.763], [5.86, 0.024, 9.504], [0.107, 3.94, 6.425], [7.954, 8.522, 6.286], [10.096, 2.412, 6.037], [5.485, 6.941, 12.242], [1.048, 0.529, 19.107], [5.967, 9.232, 20.869], [2.026, 3.977, 22.75], [8.745, 0.476, 24.131], [5.402, 1.208, 14.131], [4.744, 7.482, 22.556], [3.499, 0.478, 24.141], [6.16, 2.228, 23.031], [5.873, 5.129, 17.471], [2.094, 9.224, 19.34], [1.872, 2.423, 19.166], [9.996, 3.981, 22.545], [0.604, 2.281, 20.929], [9.995, 0.479, 22.549], [4.795, 2.232, 24.507], [10.465, 1.619, 16.729], [4.744, 0.482, 22.553], [0.912, 5.728, 23.031], [8.65, 5.835, 20.392], [8.692, 9.24, 20.694], [6.19, 0.436, 19.001], [9.994, 7.48, 22.546], [2.025, 7.48, 22.751], [5.456, 2.894, 18.631], [10.043, 2.231, 24.505], [7.603, 9.229, 24.555], [7.602, 5.724, 24.56], [7.349, 9.217, 19.133], [6.16, 9.228, 23.033], [0.524, 3.973, 18.98], [8.644, 2.133, 20.421], [2.352, 2.229, 24.567], [9.805, 7.533, 20.425], [9.954, 0.492, 20.451], [6.151, 7.535, 18.956], [2.353, 9.229, 24.566], [0.738, 9.237, 20.918], [3.497, 7.479, 24.143], [7.274, 0.478, 22.74], [4.745, 3.986, 22.556], [2.025, 0.479, 22.753], [3.386, 2.126, 20.465], [0.912, 2.228, 23.035], [3.17, 7.278, 19.236], [7.434, 5.899, 18.496], [5.54, 5.644, 20.786], [10.044, 9.225, 24.506], [8.748, 7.475, 24.132], [9.585, 3.975, 20.418], [7.601, 2.226, 24.554], [4.679, 0.472, 20.382], [4.772, 7.549, 20.422], [0.911, 9.228, 23.034], [1.723, 5.796, 18.998], [7.275, 3.979, 22.741], [9.012, 0.025, 14.862], [8.702, 7.672, 18.627], [8.778, 0.348, 18.776], [7.271, 7.476, 22.747], [3.497, 3.978, 24.142], [10.043, 5.726, 24.502], [8.748, 3.976, 24.13], [1.041, 6.022, 17.131], [7.771, 1.847, 17.077], [4.794, 5.729, 24.517], [5.436, 2.841, 12.908], [2.351, 5.729, 24.562], [4.754, 3.757, 20.388], [0.741, 5.825, 20.828], [7.54, 9.464, 17.049], [4.796, 9.231, 24.512], [6.157, 5.726, 23.039], [9.954, 9.764, 10.384], [5.095, 10.499, 15.831], [10.08, 7.142, 16.842], [1.095, 5.381, 12.255], [4.63, 3.906, 17.045], [4.954, 2.456, 15.922], [2.54, 0.608, 15.685], [2.721, 2.533, 17.322], [8.674, 5.905, 16.938], [1.103, 9.158, 11.007], [5.943, 2.181, 20.962], [3.467, 9.307, 20.757], [1.315, 2.034, 15.611], [1.003, 8.341, 12.603], [7.921, 3.958, 19.017], [0.621, 1.654, 13.87], [3.223, 4.412, 19.171], [0.694, 7.693, 18.908], [10.268, 9.144, 16.897], [7.334, 2.079, 18.798], [3.984, 0.88, 16.803], [8.987, 0.016, 16.72], [0.782, 6.784, 13.463], [8.984, 0.929, 12.47], [4.954, 5.555, 12.827], [10.193, 7.097, 14.976]]}, "structure_after_r2SCAN": {"cell_angstrom": [10.5, 10.5, 30.0], "elements": "Si Si O O Si O Si O Si Si O O O O O O Si O O Si O O Si O O O O O Si O O O O Si O O Si Si O O Si O Si Si O O Si Si O O O O O O Si O O O O O O O Si O O Si O Si Si O O Si O O O Hf Hf O Hf Hf O Hf Hf O O O O O O Hf O O O O O O O O O Hf Hf O O O Hf Hf O O O Hf O O O O Hf O Hf O O Hf Hf O Hf Hf Hf Hf O O O O O Hf O Hf O O O O O Hf O O O Hf O O Nb O Ti O O O O Ti O O Nb O O O O O O Nb Ti Nb Ti O O O", "tags": "10101111000111100010000110110000000110011110001110101001110001100001000111221222111212212211122122212112111212222121112212112121112222112121112211111111111111111111111111", "positions_angstrom": [[10.155, 4.592, 11.758], [3.743, 7.962, 6.473], [8.983, 8.529, 12.866], [6.683, 7.696, 8.368], [8.312, 7.242, 12.112], [0.629, 1.572, 11.196], [4.153, 9.66, 11.898], [2.706, 5.599, 9.5], [7.82, 4.75, 7.526], [2.595, 2.684, 7.803], [5.491, 1.182, 6.64], [1.64, 3.551, 15.252], [3.933, 4.549, 15.877], [4.113, 0.183, 13.141], [4.429, 8.113, 12.391], [7.615, 5.301, 9.045], [2.109, 6.927, 8.783], [10.08, 1.79, 8.639], [5.832, 6.725, 10.688], [6.416, 6.373, 9.253], [4.412, 10.348, 8.602], [3.906, 3.559, 8.122], [4.159, 0.345, 7.065], [3.836, -0.401, 18.456], [2.77, 9.844, 11.074], [9.396, 4.462, 7.363], [3.26, 3.738, 13.29], [5.408, 10.101, 10.96], [6.806, 7.455, 6.757], [1.114, 6.364, 7.651], [6.284, 1.548, 9.136], [2.072, 2.208, 9.239], [2.573, 7.153, 5.621], [4.028, 4.717, 9.243], [5.128, 5.672, 8.59], [-0.004, 3.907, 10.288], [8.746, 8.942, 9.659], [6.64, 1.864, 7.571], [7.368, 5.939, 6.501], [2.503, 6.067, 14.416], [10.33, 1.775, 12.592], [1.357, 7.757, 9.917], [8.514, 10.009, 13.364], [9.496, 8.738, 6.829], [3.752, 9.564, 6.173], [1.523, 3.654, 7.129], [4.599, 3.946, 12.346], [0.548, 2.407, 9.808], [4.388, 4.032, 10.715], [0.493, 5.216, 5.434], [6.92, 7.154, 12.922], [6.892, 3.44, 7.294], [9.023, 5.769, 12.017], [9.544, 8.254, 8.39], [1.056, 6.641, 6.059], [8.239, 7.686, 10.562], [7.416, 9.857, 9.362], [9.791, 3.306, 12.697], [3.296, 7.754, 8.038], [2.926, 1.389, 6.912], [8.011, 1.134, 7.173], [6.958, -0.16, 13.442], [2.843, 4.496, 14.673], [10.473, 7.84, 5.876], [5.292, 7.533, 6.141], [9.605, 1.288, 7.145], [10.063, 10.273, 6.763], [5.877, 0.008, 9.489], [0.107, 3.94, 6.425], [7.954, 8.522, 6.286], [10.096, 2.412, 6.037], [5.48, 6.884, 12.243], [1.308, 0.045, 19.062], [6.251, 8.76, 20.817], [2.314, 3.499, 22.693], [9.034, -0.002, 24.074], [5.566, 1.072, 14.033], [5.032, 7.004, 22.499], [3.787, -0.0, 24.084], [6.448, 1.749, 22.974], [6.114, 4.676, 17.487], [2.385, 8.746, 19.282], [2.144, 1.918, 19.117], [10.285, 3.502, 22.488], [0.885, 1.807, 20.872], [10.284, 0.001, 22.492], [5.083, 1.753, 24.45], [10.684, 1.208, 16.714], [5.033, 0.004, 22.496], [1.201, 5.25, 22.974], [8.956, 5.362, 20.331], [8.986, 8.764, 20.645], [6.464, -0.042, 18.961], [10.282, 7.001, 22.489], [2.313, 7.002, 22.694], [5.721, 2.407, 18.578], [10.331, 1.752, 24.448], [7.891, 8.751, 24.498], [7.891, 5.246, 24.503], [7.632, 8.754, 19.081], [6.448, 8.75, 22.976], [0.829, 3.499, 18.938], [8.923, 1.668, 20.387], [2.641, 1.75, 24.51], [10.107, 7.062, 20.375], [10.224, 0.016, 20.397], [6.448, 7.066, 18.915], [2.642, 8.751, 24.509], [1.038, 8.755, 20.863], [3.786, 7.0, 24.086], [7.563, -0.0, 22.683], [5.033, 3.507, 22.499], [2.313, 0.0, 22.696], [3.668, 1.672, 20.407], [1.2, 1.75, 22.978], [3.45, 6.8, 19.202], [7.718, 5.424, 18.438], [5.83, 5.17, 20.736], [10.332, 8.746, 24.449], [9.037, 6.996, 24.075], [9.875, 3.496, 20.363], [7.89, 1.748, 24.497], [4.955, 0.005, 20.317], [5.065, 7.073, 20.362], [1.2, 8.749, 22.977], [2.01, 5.319, 18.912], [7.563, 3.5, 22.684], [9.171, -0.334, 14.835], [8.998, 7.212, 18.577], [9.032, -0.092, 18.74], [7.56, 6.998, 22.69], [3.786, 3.5, 24.085], [10.332, 5.247, 24.446], [9.036, 3.497, 24.073], [1.27, 5.586, 17.077], [7.992, 1.392, 17.027], [5.083, 5.251, 24.46], [5.57, 2.752, 12.859], [2.64, 5.251, 24.505], [5.042, 3.285, 20.32], [1.056, 5.364, 20.764], [7.81, 9.012, 17.017], [5.085, 8.752, 24.455], [6.446, 5.248, 22.982], [9.965, 9.683, 10.438], [5.311, 10.189, 15.683], [10.315, 6.732, 16.841], [0.954, 5.362, 12.338], [4.807, 3.52, 17.064], [5.123, 2.118, 15.867], [2.72, 0.233, 15.617], [2.947, 2.11, 17.275], [8.936, 5.45, 16.884], [1.125, 9.093, 11.069], [6.225, 1.712, 20.902], [3.758, 8.841, 20.692], [1.507, 1.672, 15.576], [1.194, 8.276, 12.684], [8.215, 3.488, 18.957], [0.779, 1.379, 13.845], [3.555, 3.966, 19.051], [0.978, 7.229, 18.842], [10.541, 8.736, 16.879], [7.602, 1.614, 18.752], [4.194, 0.471, 16.706], [9.245, -0.407, 16.676], [1.069, 6.701, 13.56], [9.12, 0.734, 12.515], [4.998, 5.466, 12.811], [10.368, 6.807, 14.964]]}, "run_times": ["melt and quench of 2 cells with the learned potential PET-MAD, 64 runs (170 atoms): 3,146 to 6,176 s each on 4 vCPUs (AMD EPYC, Intel Xeon).", "r²SCAN relaxation, 128 runs (170 atoms): 121 to 944 s each on 16 vCPUs (AMD EPYC, Intel Xeon).", "HSE06 single point, 4 runs (170 atoms): 525 to 1,645 s each on 16 vCPUs (AMD EPYC, Intel Xeon)."]}